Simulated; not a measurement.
{"formula": "Ca2RuP4", "space_group": "P2_1/c", "property": "band gap", "method": {"name": "HSE06, without phonons or spin–orbit coupling, but for the values that name the coupling", "program": "dft", "known_error": "In our tests on 13 compounds of Ru, Rh or Os without moments, to which it gave under 2.3 eV, HSE06's gap was always wider than the measured one, by 0.35 eV on average."}, "notes": ["HSE06's band edges were sought on its k-mesh, at points where the ground state's bands lie at or near their edges, and where its own levels pointed to a narrower gap. So a place that symmetry doesn't fix is usually taken from those bands, and is only rough.", "Coordinates of k are in the reciprocal axes of the conventional cell."], "values": {"band_gap_eV": 0.78, "gap_type": "indirect", "valence_top_at": "zone-boundary point k = (0.5, 0, 0)", "conduction_bottom_at": "near k = (0.29, 0, −0.25)", "least_direct_gap_eV": 1.09, "least_direct_gap_at": "near k = (0.25, 0, −0.26)", "band_gap_with_spin_orbit_eV": 0.78}, "structure": {"cell": {"a": 7.577, "b": 5.975, "c": 5.977, "beta": 91.72}, "sites": [["Ca", "4e", 0.3266, 0.0057, 0.7306], ["Ru", "2a", 0, 0, 0], ["P", "4e", 0.0394, 0.634, 0.8693], ["P", "4e", 0.2868, 0.5049, 0.7314]], "relaxed_in": "r²SCAN", "starting_structure": "a calculated one from the Alexandria database"}, "ground_state": {"method": "r²SCAN", "program": "dft", "energy_above_hull_meV_per_atom": 67, "band_gap_eV": 0.34, "magnetic_order": "none"}, "notes_on_the_results": {"notes": ["Spin–orbit coupling doesn't change the gap in r²SCAN on this structure, and so is taken not to change HSE06's."]}, "run_times": {"this_property": ["HSE06 single point with band energies (14 atoms, 64 k-points, bands at 4 k-points): 28 s on 16 vCPUs (AMD EPYC).", "r²SCAN+SOC single point with band energies (14 atoms, 60 k-points, with a search for the band edges over many further k-points): 12 s on 16 vCPUs (AMD EPYC).", "Together these used 11 vCPU-minutes.", "Of these, the runs added for a study of the band edges with spin–orbit coupling (methods run: r²SCAN+SOC) used 3.2 vCPU-minutes.", "A calculation may also rest on runs that weren't added for it."]}}